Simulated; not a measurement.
{"formula": "MgTi2Co3", "space_group": "P4/mmm", "property": "magnetocrystalline anisotropy and orbital moments", "method": {"name": "r²SCAN with spin–orbit coupling, in the projected form, by second variation, summed by tetrahedra", "program": "dft", "known_error": "On 20 ferromagnetic metals in our tests, given their measured structures and orders, it had the measured easy direction for 16 and the anisotropy constant within a factor of two for 10, but another order can reverse its sign. r²SCAN has no unique form for spins that can tilt. On 60 random magnets with small cells, in the DFT code but with smearing, older PAW data and coarser k-meshes, the spin–orbit part in its multicollinear form, which we trust less, differed from the projected form's by a median of 21%, and had the other sign for 6. In the projected form, second variation came within 10% of self-consistent runs for 56 of the 58 of those that had both."}, "notes": ["The anisotropy is for 0 K, and includes the dipolar energy. We haven't tested the orbital moments against measurements.", "An element's sites are numbered as they come in the structure.", "The remaining notes are on the crystal's structure and ground state.", "r²SCAN puts the magnetic metals Cr, Fe and Co too low in energy beside many of their compounds, so one that has been made can seem unstable, most of all where that element is among its competing phases.", "r²SCAN can give a metal moments that are too large, or that the real one lacks, and can choose the wrong order."], "structure": {"cell": {"a": 2.976, "c": 9.132}, "sites": [["Mg", "1a", 0, 0, 0], ["Ti", "2g", 0, 0, 0.3327], ["Co", "1d", 0.5, 0.5, 0.5], ["Co", "2h", 0.5, 0.5, 0.19]], "relaxed_in": "r²SCAN", "starting_structure": "a calculated one from the Open Quantum Materials Database"}, "values": {"anisotropy_constant_MJ_per_m3": -0.31, "anisotropy_energy_meV_per_magnetic_atom": -0.053, "easy_plane_at_right_angles_to": "c", "direction_is_clear_of_the_k_point_error": true, "field_that_turns_it_out_of_the_plane_T": 3.8, "spin_magnetisation_T": 0.21, "orbital_moments_μB": {"spins along c": {"Ti": -0.011, "Co1": 0.038, "Co2": 0.035}, "spins along a": {"Ti": -0.012, "Co1": 0.037, "Co2": 0.039}}}, "ground_state": {"method": "r²SCAN", "program": "dft", "energy_above_hull_meV_per_atom": 20, "magnetic_order": "ferromagnetic"}, "notes_on_the_results": {"notes": ["Spin–orbit coupling is added to the collinear state by second variation. In r²SCAN the spin moments within atomic spheres are Mg −0.08, Ti −0.43, Co1 1.23, Co2 1.04 μB. The magnetic atoms are taken to be those of Co1 and Co2.", "The spins lie in the plane at right angles to c. Along c they cost 0.053 meV per magnetic atom more, so K = −0.314 MJ/m³, to within about 0.021 from the k-points and how they are summed.", "In meV per magnetic atom, the energy along a less that along c is made of −0.051 from spin–orbit coupling in second variation with smearing, −0.003 from removing the smearing and +0.001 from the dipolar fields between the atoms (without a sample's shape). Half the change in each element's spin–orbit energy is Mg +0.000, Ti −0.003, Co −0.047. That splits what two elements cause together equally between them, and would add up to the first part if second order were exact.", "Orbital moments are means over a site's atoms, projected on orthogonalised (Löwdin) atomic orbitals, in second variation, and positive where parallel to the atom's spin.", "As a magnet it has no easy axis, and so no magnetic hardness.", "The dipolar part is summed over the spin density of the run without spin–orbit coupling. It leaves out each atom's field on itself, taking an atom to be all the points that lie nearest to it.", "In its projected form, r²SCAN sees the spin density only along the direction that is being tested, so a tilt of the spins away from that direction has no exchange field.", "The finest k-mesh has 3,888 points. The directions' energies are summed on it by tetrahedra, which have no smearing but converge more slowly with the k-mesh. The density, the spin and orbital moments and the elements' shares have a Gaussian smearing of 0.1 eV. The PAW data and the cutoff, of 561 eV, are the defaults of the DFT code."]}, "run_times": {"this_property": ["r²SCAN single point (6 atoms, 486 k-points, spin-polarised): 15 s on 4 vCPUs (Intel Xeon).", "NumPy and SciPy, dipolar sum over the spin density: 3 s on 4 vCPUs (Intel Xeon).", "r²SCAN single point with force-theorem magnetic anisotropy, continued from the converged state (6 atoms, 486 k-points, 3,888-point k-mesh for the non-self-consistent bands, spin-polarised): 82 s on 4 vCPUs (Intel Xeon).", "Together these used 6.7 vCPU-minutes."]}}